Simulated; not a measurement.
{"formula": "Li2MnRuO6", "space_group": "C2", "property": "band gap", "method": {"name": "HSE06, without phonons or spin–orbit coupling", "program": "dft", "known_error": "In our tests on 44 magnetic insulators of 3d metals, HSE06 missed the measured gap, mostly an edge of absorption, by 0.7 eV on average, and was usually too wide."}, "notes": ["Whether the gap is direct is judged in the zone of the magnetic cell, which is twice as large as the crystal's primitive cell and folds its bands.", "An atomic sphere holds only a third to three quarters of a 4d or 5d ion's spin.", "The remaining notes are on the crystal's structure and ground state.", "r²SCAN+U can choose the wrong magnetic order, or give one to a crystal that really has none."], "caution": "Some of these results are doubtful; see the notes after them.", "values": {"band_gap_eV": 1.6, "gap_type": "direct", "least_direct_gap_eV": 1.6, "sizes_of_the_largest_moments_within_atomic_spheres_μB": {"Mn": 2.58, "Ru": 1.0, "O": 0.14}}, "structure": {"cell": {"a": 4.838, "b": 9.02, "c": 4.925, "beta": 104.68}, "sites": [["Li", "2a", 0, 0, 0], ["Li", "2a", 0, 0.3036, 0], ["Mn", "2b", 0, 0.4822, 0.5], ["Ru", "2b", 0, 0.8, 0.5], ["O", "4c", 0.2008, 0.6421, 0.7166], ["O", "4c", 0.2479, 0.4479, 0.2701], ["O", "4c", 0.2482, 0.8449, 0.2742]], "relaxed_in": "r²SCAN+U (U = 1.7 eV on Mn)", "starting_structure": "a calculated one from the Open Quantum Materials Database"}, "ground_state": {"method": "r²SCAN+U", "program": "dft", "energy_above_hull_meV_per_atom": 79, "band_gap_eV": 0.41, "magnetic_order": "antiferromagnetic"}, "notes_on_the_results": {"notes": ["HSE06 can hold up moments and open a false gap in a compound of a 4d or 5d metal that is really a metal, as many ruthenates and molybdates are.", "The remaining notes are on the crystal's structure and ground state.", "The ground state leaves out spin–orbit coupling, which is strong on Ru, and can change or remove the moments, and with them the order and any gap."]}, "run_times": {"this_property": ["HSE06 single point with band energies (20 atoms, 45 k-points, bands at 8 k-points, spin-polarised): 50 s on 16 vCPUs (Intel Xeon)."]}}